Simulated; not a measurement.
{"step": "CH2CCHCCH2* → CH2CCHCCH* + H*", "face": "η₂-CuAl(001)", "about": "Part of a network of reactions for the thermal atomic layer deposition of CuAl on itself. The slab was cut from the crystal at rev-vdW-DF2's lattice (a = 12.064, b = 4.085, c = 6.914 Å), and is 11.3 Å thick, with its lowest 70% of atoms held and Al and Cu outermost. That cell is monoclinic, with β = 124.9°. In rev-vdW-DF2 it had the lowest surface energy of 43 endings of 6 low-index faces that aren't polar, each in its smallest cell, at chemical potentials midway between those of the film's equilibria with its two neighbouring solids. In rev-vdW-DF2's tests of this slab with Cl, CO and an adatom, a finer k-mesh than the energies' moved an energy of adsorption by up to 0.02 eV (1.6%), a wider cell (where the site was the same) by 0.01 eV (1.1%), and more held layers by 0.05 eV (3.6%), where the percentages are of those energies' mean size. The film is taken to be this form of the crystal, though it may grow in another, or be amorphous.", "method": "Plane-wave PAW DFT in our DFT code. rev-vdW-DF2 made the structures and vibrations, from starts that learned potentials proposed, and r²SCAN+rVV10, optB88-vdW and RPBE are single points on those structures. optB88-vdW is close kin to rev-vdW-DF2, so their agreement shows little, and RPBE has no dispersion, so it binds large fragments too weakly. A star marks what is adsorbed. Each fragment is alone in its cell on a clean face, where a film that grows is crowded and rough. Energies are electronic, with no zero-point energy unless they say so. The slab is Al60Cu55, with its lowest 80 atoms held, in a cell of 1.23 nm² by 27.5 Å, with a dipole correction. Its k-mesh is 2×2 shifted for structures and 3×3 shifted for energies, which are extrapolated from a Gaussian smearing of 0.2 eV. Each energy had a search for lower electronic states. rev-vdW-DF2's also tested for a magnet, and the other methods have spin only where it found one. Wavenumbers are with the slab held still, so by the reduced mass the stretch of a bond to one of its atoms is too low, by up to about half where that atom is much the lighter. Reactants and products are each at their lowest found, and apart, from runs that aren't among those timed here. Atoms count as bonded within 1.22 times the sum of their covalent radii plus 0.1 Å, and hollows of different stacking aren't told apart.", "search": "The learned potential PET-MAD began 18 scans and 40 guesses with the bonds half made, and refined the lowest, which it also tried at 24 other places. Another learned potential climbed from 32 copies of the lowest tops. DFT tried 2 of the lowest paths, and a lower one may exist. Moves between sites and conformers are taken to be faster than the step. One calculator jumped between all these structures, which is the likely cause of any warning on its trajectory's energy.", "known_errors": ["Against 15 barriers of small molecules on Ru, Rh, Ir and NiAl, derived from measurements (three are those of functionals that match molecular beams, one of them RPBE), the mean absolute error was 0.41 eV (46% of the mean size) in rev-vdW-DF2, 0.50 (55%) in r²SCAN+rVV10, 0.35 (39%) in optB88-vdW and 0.16 (18%) in RPBE. On average rev-vdW-DF2 put the 7 from the gas 0.56 eV (77%) too low, the 5 splittings on the surface 0.29 eV (31%) too low and the 3 recombinations 0.28 eV (22%) too high. In rev-vdW-DF2, 29 differences between them of over 0.2 eV (0.87 on average) were 58% off, and 86% had the right sign. So rev-vdW-DF2 missed our pass mark (0.2 eV and 25%, with differences under 50% off and 85% right in sign). RPBE met it. Trends between faces are barely tested. No measured case had a halogen, a precursor or a large ligand, or was on Mo or a silicide.", "A random 162 steps were searched again on PET-MAD alone, about three times as hard and from another seed. In rev-vdW-DF2 its top was over 0.1 eV lower (about 14% of a typical barrier) in 24, and that much higher in 11. Only 10 of the lower ones were converged saddles that lead to the products, and those were at most 0.5 eV lower.", "As a test of the program alone, VASP made r²SCAN+rVV10 single points on the same structures for 1099 steps of smaller fragments without spin. Its barriers differed from our DFT code's by a mean 0.004 eV (0.6% of their mean size), and by at most 0.03."], "outcome": "The top is a saddle that was converged on DFT's forces, with a negative curvature along its mode. DFT relaxations from its two sides gave the structures before and after it. Those could stop at 0.05 eV/Å, so either may be a shelf and no true minimum.", "top_above_the_reactants_eV": {"rev-vdW-DF2": 1.46, "r²SCAN+rVV10": 1.62, "optB88-vdW": 1.43, "RPBE": 1.55, "range": "0.19 eV, 13% of their mean size (0.19 eV without RPBE)"}, "reaction_energy_eV": {"rev-vdW-DF2": 0.55, "r²SCAN+rVV10": 0.65, "optB88-vdW": 0.45, "RPBE": 0.64, "range": "0.20 eV, 35% of their mean size (0.20 eV without RPBE)", "signs": "agree"}, "rates": {"about": "By transition-state theory, at kT/h over the highest in free energy of the top and the two sides, with no tunnelling, diffusion or count of equivalent paths. Where two fragments meet, a constant is per site, and is to be multiplied by both coverages. The adsorbate's atoms vibrate harmonically on a rigid slab, with imaginary modes and those under 50 cm⁻¹ raised to that, which understates the entropy of what is loosely bound.", "°C": [200, 300, 400], "forward": {"rev-vdW-DF2_zero_point_change_to_the_top_eV": -0.21, "rev-vdW-DF2_prefactor_over_the_top_at_300_°C_per_s": "1.1e+13", "log10_rate_constant_per_s": {"rev-vdW-DF2": [-0.4, 2.0, 3.7], "r²SCAN+rVV10": [-2.2, 0.6, 2.5], "optB88-vdW": [0.0, 2.3, 4.0], "RPBE": [-1.4, 1.2, 3.0], "range": [2.2, 1.7, 1.5], "range_without_RPBE": [2.2, 1.7, 1.5]}}, "backward": {"rev-vdW-DF2_zero_point_change_to_the_top_eV": -0.09, "rev-vdW-DF2_prefactor_over_the_top_at_300_°C_per_s": "8.5e+12", "log10_rate_constant_per_s": {"rev-vdW-DF2": [4.2, 5.7, 6.9], "r²SCAN+rVV10": [3.4, 5.1, 6.3], "optB88-vdW": [3.4, 5.1, 6.3], "RPBE": [4.0, 5.6, 6.8], "range": [0.8, 0.6, 0.6], "range_without_RPBE": [0.8, 0.6, 0.6]}}}, "in_rev-vdW-DF2": {"apart": {"CH2CCHCCH2*": "C to 1 Al (×4)", "CH2CCHCCH*": "C to 1 Al (×4)", "H*": "H to 1 Al"}, "along_the_path": {"before": {"eV_against_the_top_on_the_structures_mesh": -1.41, "parting_C1–H2_Å": 1.1, "bonded": "C to 1 Al (×4)"}, "top": {"eV_against_the_top_on_the_structures_mesh": 0.0, "parting_C1–H2_Å": 1.8, "bonded": "C to 1 Al (×4); H to 1 Al"}, "after": {"eV_against_the_top_on_the_structures_mesh": -0.66, "parting_C1–H2_Å": 3.54, "bonded": "C to 1 Al (×4); H to 1 Al"}}, "at_the_top": {"bonds_to_the_slab_Å": {"C1–Al(s)": [2.02], "H2–Al(s)": [1.77], "C4–Al(s)": [2.03], "C7–Al(s)": [2.01], "C8–Al(s)": [2.08]}, "own_bonds_Å": {"C1–C4": 1.36, "C4–C5": 1.48, "C5–C7": 1.37, "C7–C8": 1.48}, "bader_charge_e": -2.95, "bader_charges_e": {"C1": -0.58, "C4": -0.65, "C5": -0.11, "C7": -0.63, "C8": -0.57}, "work_function_eV": {"clean": 4.09, "with_it": 4.35}, "largest_move_of_a_slab_atom_Å": 0.47, "wavenumbers_cm-1": "904i 125 191 224 256 285 314 370 401 458 515 531 639 657 729 772 875 951 994 1011 1033 1073 1198 1374 1397 1419 2906 2913 2963 2972", "structure_Å": "C1 0.00 0.00 1.91; H2 -1.74 -0.18 1.52; H3 0.00 0.44 2.92; C4 0.74 -1.10 1.60; C5 1.78 -1.92 2.25; H6 1.43 -2.51 3.12; C7 3.03 -2.13 1.74; C8 3.89 -3.29 2.11; H9 3.51 -3.88 2.96; H10 4.94 -3.02 2.28; Al(s) 0.13 1.05 0.19; Al(s) -2.99 -0.41 0.28; Al(s) 0.44 -2.41 0.08; Al(s) 3.63 -1.02 0.17; Al(s) 3.91 -4.42 0.37"}}, "run_times": ["a search for a fragment's poses with the learned potential PET-MAD (125 atoms): 999 s on 16 vCPUs (AMD EPYC).", "a search for a step's saddles with the learned potential PET-MAD (125 atoms): 874 s on 16 vCPUs (AMD EPYC).", "rev-vdW-DF2 search for a saddle and its ends in our DFT code, with the learned potential PET-MAD choosing the steps (125 atoms): 1,137 s on 16 vCPUs (Intel Xeon).", "rev-vdW-DF2 relaxation of a slab in our DFT code (115 atoms): 109 s on 16 vCPUs (Intel Xeon).", "rev-vdW-DF2 single point on a slab in our DFT code, with a search for lower electronic states, 3 runs (115 to 125 atoms): 61 to 1,923 s each on 16 vCPUs (Intel Xeon).", "r²SCAN+rVV10 single point on a slab in our DFT code, with a search for lower electronic states, 2 runs (115 to 125 atoms): 171 to 301 s each on 16 vCPUs (AMD EPYC, Intel Xeon).", "optB88-vdW single point on a slab in our DFT code, with a search for lower electronic states, 2 runs (115 to 125 atoms): 64 to 266 s each on 16 vCPUs (AMD EPYC, Intel Xeon).", "RPBE single point on a slab in our DFT code, with a search for lower electronic states, 2 runs (115 to 125 atoms): 43 to 51 s each on 16 vCPUs (AMD EPYC).", "searches for saddles and their ends with a learned potential, and not DFT (125 atoms): 25 s on one shared H100.", "rev-vdW-DF2 force constants of an adsorbate by finite differences in our DFT code, 2 runs (125 atoms): 1,321 to 1,374 s each on 16 vCPUs (Intel Xeon)."]}